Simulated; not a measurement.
{"material": "amorphous La₀.₉Al₀.₁O₁.₅ on 3C-SiC", "family": "amorphous insulators on silicon, germanium and other cubic channels", "design": {"channel": "3C-SiC", "host": "La", "guest": "Al", "share": 0.1, "nitrogen": 0}, "what": "one cell of amorphous La₀.₉Al₀.₁O₁.₅", "formula": "Al4La34O57", "method": "Quenched from the melt with the learned potential PET-MAD, which also gave the vibrations, and relaxed with its cell in r²SCAN (our DFT code). The gap with vibrations is from one snapshot, so its difference from the gap at rest is noisy. A gap is at Γ. It passes over one filled level for every 20 anions, and up to as many empty ones that are spread over fewer than ten atoms. The optical permittivity is from r²SCAN in VASP.", "check_against_measurements": {"summary": "This method failed its check, against internal photoemission from one group on 12 channels and photoemission from seven groups on silicon. Between channels, a change in the insulator's conduction edge over the channel's valence edge was 0.68 eV off (root mean square), where 0.5 was allowed and predicting no change gives 0.70. A change of insulator was 0.69 eV off for electrons, against 0.64, and 0.87 for holes, against 0.92. Without silica, both were about twice as far off as predicting no change. Against internal photoemission, the conduction edges of insulators other than silica lay 0.5 eV too low on silicon, on average, and 0.5 eV too high on germanium. Barriers for holes were 0.7 eV too high on average, and Al₂O₃'s and HfO₂'s on silicon 0.9 to 2.3 eV too high. Nine of the alloy channels weren't compared, SiGe among them. The channel's gap, which the barrier for electrons subtracts, is unchecked, as are the density, the permittivity and the bonds.", "properties": {}}, "caveats": ["By our own rule, a cell is partly crystallised if its cations' strongest Bragg peak is over half a perfect crystal's. Glassy ones have 0.15 to 0.4 of it, and some lie between.", "The hybrid's gaps of these glasses can miss those of real films by about 2 eV either way. Silica's is 9.9 eV against a measured 8.9 (Afanas'ev and Stesmans, 2000)."], "quench_ps": 13.8, "partly_crystallised": false, "density_g_cm3": 5.768, "optical_permittivity_zz": 4.014, "gap_ev": {"r2scan": 3.43, "hse06": 4.414, "dielectric_dependent_pbe0": 5.147, "dielectric_dependent_pbe0_with_vibrations": 4.954}, "cations": {"Al": {"anions_around": 4.0, "median_bond_angstrom": 1.763}, "La": {"anions_around": 6.294, "median_bond_angstrom": 2.462}}, "largest_force_left_ev_angstrom": 0.054, "structure_from_learned_potential": {"lattice_angstrom": [[11.88, 0.0, 0.0], [0.0, 11.88, 0.0], [0.0, 0.0, 11.88]], "sites_fractional": [["O", 0.7159, 0.8296, 0.468], ["Al", 0.8951, 0.0895, 0.8618], ["La", 0.741, 0.3042, 0.9367], ["O", 0.9672, 0.6996, 0.5255], ["La", 0.0285, 0.0931, 0.4247], ["La", 0.0381, 0.3289, 0.8201], ["O", 0.9201, 0.3682, 0.9823], ["O", 0.5813, 0.251, 0.8275], ["La", 0.602, 0.0985, 0.1212], ["O", 0.1374, 0.7509, 0.7549], ["La", 0.9773, 0.7655, 0.9041], ["La", 0.552, 0.8037, 0.5853], ["La", 0.4891, 0.8549, 0.2943], ["O", 0.0927, 0.1887, 0.6113], ["O", 0.3074, 0.0685, 0.7402], ["La", 0.1933, 0.8689, 0.2233], ["O", 0.0079, 0.4538, 0.1898], ["La", 0.56, 0.413, 0.1741], ["La", 0.5994, 0.5904, 0.8062], ["O", 0.5223, 0.4522, 0.3779], ["O", 0.3777, 0.5047, 0.1566], ["O", 0.6514, 0.6145, 0.5955], ["O", 0.1167, 0.4771, 0.9532], ["O", 0.1641, 0.2815, 0.1549], ["La", 0.4534, 0.5254, 0.5587], ["O", 0.3523, 0.2266, 0.9613], ["La", 0.6915, 0.9056, 0.892], ["La", 0.3849, 0.2675, 0.7593], ["La", 0.8378, 0.2572, 0.5891], ["O", 0.6401, 0.275, 0.5948], ["O", 0.6795, 0.8814, 0.7022], ["La", 0.746, 0.6334, 0.0789], ["O", 0.7307, 0.4892, 0.2281], ["La", 0.3251, 0.0205, 0.5156], ["La", 0.1548, 0.7548, 0.5372], ["O", 0.3053, 0.8676, 0.408], ["La", 0.3119, 0.153, 0.2172], ["O", 0.2509, 0.5684, 0.5607], ["O", 0.9364, 0.6126, 0.021], ["La", 0.2804, 0.4023, 0.0193], ["O", 0.7019, 0.2721, 0.126], ["O", 0.8622, 0.2075, 0.7763], ["O", 0.3706, 0.3341, 0.5662], ["O", 0.4803, 0.689, 0.4269], ["La", 0.4517, 0.6687, 0.0515], ["La", 0.8281, 0.327, 0.2742], ["O", 0.835, 0.7038, 0.2626], ["O", 0.9816, 0.4038, 0.6492], ["O", 0.5407, 0.0026, 0.9617], ["O", 0.4371, 0.6735, 0.7026], ["O", 0.7977, 0.0839, 0.9724], ["La", 0.8491, 0.8852, 0.193], ["O", 0.493, 0.2349, 0.2323], ["La", 0.2577, 0.5955, 0.7705], ["La", 0.9736, 0.6014, 0.3393], ["O", 0.626, 0.4926, 0.993], ["O", 0.5173, 0.9872, 0.4736], ["O", 0.8413, 0.4896, 0.4418], ["O", 0.5036, 0.4362, 0.7265], ["O", 0.9016, 0.0605, 0.273], ["O", 0.863, 0.0561, 0.5423], ["O", 0.1172, 0.9485, 0.5531], ["O", 0.9205, 0.9565, 0.797], ["Al", 0.996, 0.4805, 0.0411], ["La", 0.1118, 0.0357, 0.7256], ["O", 0.1872, 0.4443, 0.35], ["La", 0.3158, 0.5961, 0.3211], ["Al", 0.1022, 0.3613, 0.2631], ["La", 0.6754, 0.618, 0.3772], ["O", 0.1504, 0.0484, 0.2846], ["La", 0.1747, 0.367, 0.5443], ["O", 0.2238, 0.3829, 0.7588], ["O", 0.3666, 0.5542, 0.9208], ["O", 0.4252, 0.9987, 0.1744], ["La", 0.3563, 0.0336, 0.9423], ["O", 0.0371, 0.1313, 0.898], ["O", 0.5847, 0.6859, 0.1999], ["La", 0.0417, 0.0956, 0.1028], ["O", 0.3295, 0.1695, 0.4089], ["O", 0.1416, 0.7037, 0.3366], ["O", 0.0182, 0.2853, 0.3608], ["La", 0.7103, 0.0277, 0.4193], ["O", 0.8163, 0.8162, 0.0139], ["O", 0.8568, 0.7095, 0.7662], ["Al", 0.6202, 0.3439, 0.7206], ["O", 0.738, 0.4273, 0.7556], ["O", 0.7235, 0.2239, 0.3942], ["La", 0.5132, 0.2631, 0.4346], ["O", 0.6629, 0.96, 0.2386], ["O", 0.6034, 0.7318, 0.9408], ["La", 0.8546, 0.857, 0.6208], ["O", 0.3435, 0.7488, 0.19], ["O", 0.0266, 0.8962, 0.1112], ["La", 0.8528, 0.5575, 0.6319], ["O", 0.2161, 0.027, 0.0662]]}, "structure_after_r2scan": {"lattice_angstrom": [[12.438, -0.255, 0.521], [-0.255, 11.834, 0.095], [0.521, 0.095, 11.259]], "sites_fractional": [["O", 0.8682, 0.9314, 0.4181], ["Al", 0.8894, 0.0998, 0.8702], ["La", 0.7424, 0.3075, 0.9258], ["O", 0.9803, 0.702, 0.526], ["La", 0.0123, 0.0844, 0.4229], ["La", 0.0473, 0.3292, 0.8229], ["O", 0.9029, 0.4176, 0.9575], ["O", 0.5378, 0.2224, 0.8852], ["La", 0.581, 0.0913, 0.123], ["O", 0.1534, 0.7649, 0.7561], ["La", 0.9893, 0.7949, 0.9392], ["La", 0.5746, 0.7628, 0.6362], ["La", 0.5102, 0.819, 0.3112], ["O", 0.1266, 0.2071, 0.6711], ["O", 0.3156, 0.0508, 0.7306], ["La", 0.2221, 0.891, 0.2053], ["O", 0.9783, 0.4219, 0.1833], ["La", 0.5554, 0.4145, 0.1747], ["La", 0.5629, 0.5186, 0.8034], ["O", 0.5448, 0.4453, 0.3906], ["O", 0.3628, 0.4297, 0.1896], ["O", 0.6766, 0.6024, 0.6214], ["O", 0.1246, 0.4824, 0.9645], ["O", 0.164, 0.2844, 0.1714], ["La", 0.4146, 0.5171, 0.5357], ["O", 0.2668, 0.2345, 0.8979], ["La", 0.7108, 0.8969, 0.8801], ["La", 0.307, 0.2541, 0.6763], ["La", 0.8387, 0.2884, 0.5926], ["O", 0.5964, 0.1558, 0.6294], ["O", 0.7172, 0.8981, 0.6623], ["La", 0.7572, 0.6247, 0.0774], ["O", 0.7338, 0.475, 0.22], ["La", 0.3704, 0.9753, 0.5472], ["La", 0.1585, 0.7693, 0.5253], ["O", 0.3203, 0.8612, 0.3969], ["La", 0.3142, 0.21, 0.2914], ["O", 0.2504, 0.598, 0.4968], ["O", 0.961, 0.6311, 0.068], ["La", 0.2819, 0.3885, 0.0144], ["O", 0.6877, 0.2597, 0.1222], ["O", 0.874, 0.2258, 0.7888], ["O", 0.3034, 0.3573, 0.4784], ["O", 0.5261, 0.6801, 0.4472], ["La", 0.4768, 0.7273, 0.0108], ["La", 0.8236, 0.2935, 0.2449], ["O", 0.8081, 0.7087, 0.2734], ["O", 0.9758, 0.4239, 0.6644], ["O", 0.5331, 0.9314, 0.9799], ["O", 0.4231, 0.6364, 0.6994], ["O", 0.7659, 0.0806, 0.9587], ["La", 0.8413, 0.9131, 0.2145], ["O", 0.5021, 0.2329, 0.2625], ["La", 0.2489, 0.6091, 0.8023], ["La", 0.9715, 0.6264, 0.3139], ["O", 0.6422, 0.4811, 0.9754], ["O", 0.5394, 0.9142, 0.5014], ["O", 0.8567, 0.5053, 0.4552], ["O", 0.4836, 0.3579, 0.6706], ["O", 0.9265, 0.1179, 0.2298], ["O", 0.8689, 0.1047, 0.5706], ["O", 0.0903, 0.9514, 0.575], ["O", 0.9257, 0.9667, 0.8133], ["Al", 0.9943, 0.4911, 0.041], ["La", 0.129, 0.0243, 0.7712], ["O", 0.1293, 0.4878, 0.32], ["La", 0.284, 0.5968, 0.2842], ["Al", 0.0761, 0.3618, 0.2648], ["La", 0.6938, 0.5762, 0.3976], ["O", 0.1696, 0.0598, 0.2922], ["La", 0.1323, 0.4202, 0.5256], ["O", 0.221, 0.438, 0.7154], ["O", 0.3849, 0.5569, 0.9369], ["O", 0.378, 0.081, 0.1364], ["La", 0.3768, 0.0688, 0.9299], ["O", 0.0161, 0.1421, 0.9202], ["O", 0.578, 0.6739, 0.1625], ["La", 0.0854, 0.1016, 0.0979], ["O", 0.3787, 0.1464, 0.4783], ["O", 0.1404, 0.7296, 0.3082], ["O", 0.0218, 0.29, 0.3977], ["La", 0.7066, 0.0299, 0.4942], ["O", 0.8094, 0.8174, 0.0249], ["O", 0.8836, 0.7304, 0.7838], ["Al", 0.5745, 0.2601, 0.7352], ["O", 0.69, 0.3581, 0.7319], ["O", 0.7312, 0.2346, 0.4211], ["La", 0.5431, 0.2607, 0.4582], ["O", 0.6481, 0.9713, 0.2623], ["O", 0.606, 0.7183, 0.8491], ["La", 0.9045, 0.8761, 0.6235], ["O", 0.3549, 0.7589, 0.1717], ["O", 0.019, 0.9018, 0.1236], ["La", 0.8649, 0.5803, 0.6549], ["O", 0.2047, 0.9809, 0.9729]]}, "run_times": ["r²SCAN and HSE06 on the channel's crystal in our DFT code (8 atoms): 9 s on 16 vCPUs (AMD EPYC).", "melt, quench and vibrations of the glass with PET-MAD, 6 runs (95 atoms): 807 to 944 s each on 4 vCPUs (Intel Xeon).", "r²SCAN relaxation of the glass in our DFT code, 6 runs (95 atoms): 131 to 1,472 s each on 16 vCPUs (AMD EPYC, Intel Xeon).", "levels of the glass in our DFT code, once with HSE06 and twice with dielectric-dependent PBE0, 6 runs (95 atoms): 270 to 1,296 s each on 16 vCPUs (AMD EPYC, Intel Xeon).", "melt and quench of the insulator on the channel with PET-MAD, 10 runs (225 atoms): 466 to 1,820 s each on 16 vCPUs (AMD EPYC, Intel Xeon).", "r²SCAN relaxation of the stack in our DFT code, 10 runs (225 atoms): 111 to 300 s each on 16 vCPUs (AMD EPYC, Intel Xeon)."]}